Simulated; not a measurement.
{"material": "amorphous SiO₂/largely crystalline HfO₂ with an oxide layer of 75% Po and 25% La", "family": "dipole layers between amorphous silica and largely crystalline hafnia", "design": {"dopant": "La", "codopant": "Po", "share": 75}, "added_cations_1e14_per_cm2": {"La": 1.81, "Po": 5.44}, "method": "Learned potentials made this structure. NEP89 quenched the two films, and PET-MAD relaxed them, and then, with every mass set to 25 u, melted the middle of the stack at 5000 K, held it at 3200 K for 4.5 ps, cooled it to 1400 K in 9 ps and then to 100 K, and relaxed it. r²SCAN at 500 eV (PAW, Γ point, dipole correction) then relaxed it for up to 12 steps, towards 0.12 eV/Å. Atoms tagged 0 stayed where the potentials put them, and those tagged 2 moved as one body. The undoped stacks' and crystalline oxides' values were calculated beforehand in the DFT code, with the same PAW files. A threshold shift is the vacuum step of a blank, which is the same stack with a layer of HfO₂, less this stack's.", "check_against_measurements": "This method missed its check: for six elements, differences between mean shifts were 0.32 V off, where 0.25 was allowed and predicting no change gives 0.44. That supports a large change's direction, and not its size. The other quantities are unchecked. No measured shift was compared for Po.", "limits": "There is no silicon channel, gate metal or fixed charge, and the layer was put at the interface by hand. The potentials have no explicit long-range electrostatics. PET-MAD's energies favour large dipoles more than r²SCAN's do, so it probably exaggerates differences between layers. The slab's free faces can set its gap. The melt's height is fixed by an assumed volume for each oxide, which the added thickness mostly repeats.", "note": "This is one small glass. Its step scatters from glass to glass by 0.6 to 1.2 V, depending on the layer, so only the mean of many is a prediction. A state's shares are as the DFT code divides it among the atoms, and another division would give other shares.", "zero_of_the_shifts": "The blank only adds HfO₂ to HfO₂, which should shift nothing, yet its vacuum step lies 0.26 ± 0.05 V from that of the stack with no layer, for an unknown cause. So the zero of these shifts is unsure by about that much, and those from the blank were mostly more negative than the measured ones.", "threshold_shift_of_all_cells_V": {"mean": -0.697, "standard_error": 0.066, "cells": 127, "mean_from_the_stack_with_no_layer": -0.438}, "r2SCAN": {"vacuum_step_hafnia_less_silica_eV": 0.072, "slab_gap_eV": 2.845, "highest_filled_state_shares": {"Si": 0.0, "O": 0.95, "Hf": 0.05, "Po": 0.0, "La": 0.0}, "lowest_empty_state_shares": {"Si": 0.05, "O": 0.5, "Hf": 0.02, "Po": 0.41, "La": 0.02}, "threshold_shift_V": -1.339, "largest_force_left_eV_per_angstrom": 0.045, "dopants": {"La": {"effective_coordination_number": 5.67, "oxygen_bond_angstrom": 2.459, "share_of_its_oxygens_on_Si": 0.08, "share_of_its_oxygens_on_Hf": 0.5}, "Po": {"effective_coordination_number": 4.29, "oxygen_bond_angstrom": 2.126, "share_of_its_oxygens_on_Si": 0.18, "share_of_its_oxygens_on_Hf": 0.64}}, "Si_O_Si_bridges": 42, "oxygens_on_one_Si": 12, "O_O_bonds": 0}, "structure_from_the_learned_potentials": {"cell_angstrom": [10.5, 10.5, 30.0], "elements": "Si O Si O O O O O O Si O O Si O O O Si O O O Si O O O Si O O O O O Si O Si Si Si Si Si Si O O O O O Si Si O O O Si O O Si O Si Si O O Si O Si O O O O Si O O O O O Si O O O O Hf O O O O Hf O O Hf O Hf Hf O O O O O Hf O Hf O Hf O Hf Hf Hf O Hf O Hf O Hf O Hf O O Hf O O Hf O Hf O O O O O O Hf Hf Hf Hf O O O O Hf O O O O O O O O O Hf O O O Po O Po O O O O O Po O Po O Po O La O O O O O Po La", "tags": "11010110011110111000000011111010111100011100100100101001100110111001000112222112122212121111211211121212221122211211221112111221122222221111221211111111111111111111111", "positions_angstrom": [[1.036, 5.911, 12.98], [6.416, 9.644, 14.857], [9.562, 9.841, 6.678], [3.394, 6.175, 15.873], [8.583, 8.67, 6.07], [1.476, 4.445, 12.299], [1.255, 1.751, 12.104], [3.155, 3.699, 8.234], [9.185, 4.072, 5.974], [4.649, 4.142, 11.028], [1.436, 0.05, 10.038], [1.464, 9.627, 12.454], [7.408, 8.058, 9.927], [2.905, 9.26, 7.966], [4.167, 10.267, 10.113], [5.761, 3.366, 10.107], [2.744, 9.615, 9.564], [1.441, 1.63, 7.669], [7.373, 2.01, 6.153], [2.531, 6.176, 7.683], [7.741, 3.559, 6.605], [5.068, 5.57, 7.963], [2.299, 7.861, 5.743], [6.284, 1.317, 8.425], [0.749, 0.281, 11.533], [1.295, 3.103, 9.965], [2.203, 7.049, 12.805], [8.117, 6.789, 10.614], [6.497, 0.009, 11.682], [8.574, 0.166, 7.695], [5.195, 9.544, 11.197], [7.752, 3.458, 8.26], [5.807, 9.99, 20.204], [6.903, 2.54, 9.326], [8.612, 6.38, 12.134], [8.054, 0.276, 10.994], [7.122, 0.737, 7.168], [2.515, 6.272, 6.066], [0.587, 4.054, 7.689], [1.877, 1.348, 18.609], [10.248, 6.409, 12.132], [3.789, 5.248, 10.141], [2.121, 0.061, 5.765], [1.067, 1.28, 6.1], [2.773, 7.615, 16.262], [4.037, 5.784, 5.589], [10.129, 0.573, 5.766], [2.547, 8.262, 10.463], [3.575, 5.255, 8.518], [0.416, 9.106, 7.19], [6.179, 6.645, 15.24], [7.108, 8.424, 6.769], [5.711, 2.428, 13.956], [5.492, 5.781, 6.403], [1.964, 9.177, 6.64], [8.262, 9.42, 10.173], [4.125, 9.057, 12.381], [1.657, 3.068, 8.405], [7.347, 8.009, 8.329], [1.886, 3.127, 11.457], [5.901, 8.259, 10.514], [6.373, 9.893, 6.61], [5.999, 4.158, 16.436], [3.515, 2.997, 11.487], [2.582, 8.45, 12.097], [0.985, 2.749, 5.391], [1.237, 5.369, 5.518], [7.913, 1.764, 10.362], [6.233, 7.219, 6.137], [6.572, 4.59, 6.077], [0.334, 4.105, 6.088], [4.075, 8.123, 17.223], [9.138, 9.377, 15.016], [2.341, 8.231, 22.788], [0.578, 3.298, 24.603], [4.09, 7.118, 23.075], [5.835, 5.711, 22.589], [0.653, 1.752, 20.903], [3.888, 1.754, 20.989], [7.594, 0.491, 24.54], [5.758, 2.517, 20.521], [4.085, 3.302, 24.602], [0.584, 0.489, 24.546], [4.083, 1.867, 23.077], [5.781, 8.695, 19.14], [0.59, 7.115, 23.082], [0.58, 8.287, 19.333], [7.581, 3.301, 24.599], [9.598, 6.906, 18.618], [5.277, 4.803, 12.331], [4.548, 4.224, 20.744], [2.297, 9.381, 18.836], [9.332, 4.45, 24.177], [8.034, 7.452, 13.176], [2.356, 0.407, 20.394], [2.328, 0.454, 22.592], [9.254, 0.46, 20.378], [2.32, 4.036, 18.788], [5.872, 5.712, 20.156], [2.331, 4.45, 24.177], [3.775, 8.01, 19.294], [5.833, 2.982, 22.782], [0.057, 5.758, 16.801], [4.082, 5.742, 24.543], [0.579, 1.864, 23.075], [4.096, 8.55, 24.603], [7.793, 8.074, 18.985], [6.767, 6.348, 18.323], [5.834, 4.452, 24.171], [7.589, 8.55, 24.601], [5.84, 8.234, 22.78], [5.218, 5.913, 16.847], [9.376, 9.437, 18.93], [9.332, 5.71, 22.596], [2.769, 5.142, 20.32], [4.336, 5.951, 18.766], [9.342, 9.703, 24.172], [9.343, 8.232, 22.788], [10.182, 1.253, 15.252], [0.603, 9.775, 20.706], [0.073, 7.097, 20.959], [0.594, 8.547, 24.609], [7.392, 8.637, 17.053], [7.838, 7.767, 15.142], [0.712, 2.92, 19.171], [7.585, 1.866, 23.071], [5.842, 9.7, 24.172], [7.514, 6.91, 20.803], [9.922, 4.458, 18.377], [5.837, 0.458, 22.589], [7.58, 5.743, 24.549], [7.589, 7.118, 23.076], [4.086, 0.491, 24.545], [2.331, 2.978, 22.791], [9.338, 0.457, 22.585], [2.326, 5.706, 22.593], [2.411, 8.915, 15.384], [0.276, 3.697, 16.372], [4.267, 6.896, 20.987], [0.748, 4.416, 20.72], [0.584, 5.739, 24.554], [2.341, 9.7, 24.177], [7.633, 1.841, 21.031], [9.332, 2.985, 22.783], [5.776, 0.873, 19.303], [5.831, 10.063, 16.782], [0.69, 5.528, 14.522], [8.217, 0.592, 14.636], [7.417, 9.72, 20.53], [7.367, 1.03, 16.5], [8.148, 4.869, 12.56], [8.388, 3.206, 14.837], [9.586, 0.346, 11.72], [0.063, 3.185, 14.471], [6.757, 3.937, 19.502], [6.615, 4.413, 13.993], [9.412, 1.818, 18.887], [3.969, 1.365, 13.947], [4.208, 9.68, 20.623], [7.933, 3.256, 17.48], [8.944, 6.32, 15.951], [2.092, 6.909, 19.596], [1.32, 7.336, 17.08], [4.152, 0.728, 15.856], [2.258, 2.15, 14.759], [9.482, 5.464, 20.368], [1.696, 0.308, 16.446]]}, "structure_after_r2SCAN": {"cell_angstrom": [10.5, 10.5, 30.0], "elements": "Si O Si O O O O O O Si O O Si O O O Si O O O Si O O O Si O O O O O Si O Si Si Si Si Si Si O O O O O Si Si O O O Si O O Si O Si Si O O Si O Si O O O O Si O O O O O Si O O O O Hf O O O O Hf O O Hf O Hf Hf O O O O O Hf O Hf O Hf O Hf Hf Hf O Hf O Hf O Hf O Hf O O Hf O O Hf O Hf O O O O O O Hf Hf Hf Hf O O O O Hf O O O O O O O O O Hf O O O Po O Po O O O O O Po O Po O Po O La O O O O O Po La", "tags": "11010110011110111000000011111010111100011100100100101001100110111001000112222112122212121111211211121212221122211211221112111221122222221111221211111111111111111111111", "positions_angstrom": [[1.114, 5.952, 12.9], [6.513, 9.692, 14.665], [9.562, 9.841, 6.678], [3.522, 6.326, 15.583], [8.583, 8.67, 6.07], [1.511, 4.47, 12.241], [1.32, 1.756, 12.076], [3.155, 3.699, 8.234], [9.185, 4.072, 5.974], [4.689, 4.195, 11.027], [1.506, 0.072, 10.015], [1.512, 9.64, 12.417], [7.466, 8.058, 9.916], [2.905, 9.26, 7.966], [4.246, 10.245, 10.08], [5.786, 3.383, 10.11], [2.801, 9.622, 9.559], [1.441, 1.63, 7.669], [7.373, 2.01, 6.153], [2.531, 6.176, 7.683], [7.741, 3.559, 6.605], [5.068, 5.57, 7.963], [2.299, 7.861, 5.743], [6.284, 1.317, 8.425], [0.806, 0.296, 11.501], [1.308, 3.104, 9.961], [2.309, 7.057, 12.77], [8.217, 6.776, 10.518], [6.555, 0.02, 11.644], [8.574, 0.166, 7.695], [5.265, 9.537, 11.187], [7.752, 3.458, 8.26], [5.802, 10.113, 19.979], [6.909, 2.541, 9.325], [8.738, 6.465, 12.051], [8.106, 0.278, 10.963], [7.122, 0.737, 7.168], [2.515, 6.272, 6.066], [0.587, 4.054, 7.689], [1.908, 1.533, 18.413], [10.375, 6.487, 12.009], [3.796, 5.27, 10.132], [2.121, 0.061, 5.765], [1.067, 1.28, 6.1], [2.825, 7.722, 16.004], [4.037, 5.784, 5.589], [10.129, 0.573, 5.766], [2.606, 8.276, 10.458], [3.575, 5.255, 8.518], [0.416, 9.106, 7.19], [6.335, 6.571, 14.941], [7.108, 8.424, 6.769], [5.71, 2.493, 13.869], [5.492, 5.781, 6.403], [1.964, 9.177, 6.64], [8.319, 9.424, 10.145], [4.186, 9.082, 12.366], [1.657, 3.068, 8.405], [7.347, 8.009, 8.329], [1.933, 3.14, 11.438], [5.976, 8.238, 10.545], [6.373, 9.893, 6.61], [5.947, 4.257, 16.239], [3.561, 3.036, 11.474], [2.648, 8.476, 12.092], [0.985, 2.749, 5.391], [1.237, 5.369, 5.518], [7.946, 1.768, 10.336], [6.233, 7.219, 6.137], [6.572, 4.59, 6.077], [0.334, 4.105, 6.088], [4.125, 8.271, 16.975], [9.267, 9.443, 14.968], [2.304, 8.361, 22.572], [0.541, 3.427, 24.387], [4.053, 7.247, 22.858], [5.798, 5.84, 22.373], [0.618, 1.872, 20.673], [3.849, 1.871, 20.758], [7.557, 0.62, 24.324], [5.713, 2.633, 20.336], [4.049, 3.431, 24.385], [0.547, 0.618, 24.33], [4.047, 1.996, 22.86], [5.79, 8.826, 18.893], [0.553, 7.244, 22.865], [0.562, 8.418, 19.158], [7.545, 3.43, 24.383], [9.641, 7.004, 18.408], [5.33, 4.894, 12.295], [4.475, 4.344, 20.503], [2.27, 9.524, 18.588], [9.295, 4.58, 23.96], [8.203, 7.659, 12.984], [2.331, 0.55, 20.196], [2.291, 0.584, 22.375], [9.234, 0.576, 20.189], [2.181, 4.318, 18.516], [5.816, 5.83, 19.971], [2.295, 4.579, 23.96], [3.762, 8.152, 19.056], [5.797, 3.112, 22.565], [0.105, 5.838, 16.722], [4.045, 5.871, 24.326], [0.543, 1.994, 22.858], [4.059, 8.679, 24.387], [7.797, 8.161, 18.805], [6.772, 6.428, 18.132], [5.798, 4.581, 23.954], [7.552, 8.68, 24.385], [5.803, 8.364, 22.563], [5.261, 6.037, 16.665], [9.344, 9.544, 18.733], [9.296, 5.84, 22.379], [2.697, 5.294, 20.133], [4.322, 6.093, 18.523], [9.306, 9.832, 23.956], [9.306, 8.362, 22.571], [10.288, 1.343, 15.167], [0.584, 9.895, 20.506], [0.044, 7.217, 20.753], [0.558, 8.676, 24.392], [7.382, 8.62, 16.847], [7.949, 7.845, 14.961], [0.674, 3.068, 18.94], [7.548, 1.996, 22.854], [5.806, 9.829, 23.955], [7.511, 6.993, 20.584], [9.778, 4.53, 18.193], [5.8, 0.587, 22.373], [7.544, 5.872, 24.332], [7.553, 7.247, 22.859], [4.05, 0.62, 24.328], [2.294, 3.108, 22.575], [9.301, 0.586, 22.368], [2.289, 5.836, 22.377], [2.443, 9.018, 15.14], [0.488, 3.778, 16.311], [4.245, 7.028, 20.751], [0.706, 4.521, 20.527], [0.547, 5.869, 24.337], [2.304, 9.829, 23.96], [7.608, 1.958, 20.801], [9.295, 3.114, 22.566], [5.775, 1.0, 19.079], [5.88, 10.089, 16.568], [0.742, 5.58, 14.428], [8.371, 0.651, 14.572], [7.398, 9.821, 20.334], [7.47, 1.049, 16.377], [8.259, 5.017, 12.595], [8.499, 3.346, 14.867], [9.644, 0.37, 11.676], [0.116, 3.305, 14.446], [6.724, 4.06, 19.345], [6.66, 4.524, 13.977], [9.415, 1.895, 18.664], [4.03, 1.429, 13.814], [4.199, 9.802, 20.375], [7.882, 3.28, 17.395], [9.05, 6.403, 15.747], [2.09, 7.077, 19.42], [1.426, 7.378, 16.863], [4.216, 0.748, 15.699], [2.4, 2.311, 14.612], [9.449, 5.582, 20.214], [1.79, 0.418, 16.326]]}, "run_times": ["melt and quench of 2 cells with the learned potential PET-MAD, 64 runs (167 atoms): 2,121 to 5,614 s each on 4 vCPUs (AMD EPYC, Intel Xeon).", "r²SCAN relaxation, 128 runs (167 atoms): 525 to 2,650 s each on 16 vCPUs (AMD EPYC, Intel Xeon).", "HSE06 single point, 4 runs (167 atoms): 605 to 1,013 s each on 16 vCPUs (AMD EPYC)."]}